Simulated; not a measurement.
{"formula": "Li2CN2", "space_group": "I4/mmm", "property": "point defect", "of": {"defect": "interstitial Li"}, "method": {"name": "r²SCAN supercell at one k-point, searched from several starting structures in PBEsol, corrected for its size, and set against HSE06's band edges", "program": "VASP 6.6.1, with our DFT code for the band edges and the permittivity, and pydefect 0.10.1 for the correction"}, "notes": ["Charges from +1 to −1 were calculated, in a supercell of 80 atoms whose images lie 10.3 Å apart. There, at one mean-value k-point, away from Γ, VASP relaxed five defect structures with PBEsol, and then, with r²SCAN, the best at each charge that the defect held. A relaxation stops, often at its first step in the second functional, once it is predicted to gain under 4 meV more in the first or 8 meV in the second, and that gain is counted. One that runs out of steps may have up to 50 meV left. The size correction (after Kumagai and Oba) uses a static permittivity of 4.0 to 7.0 by axis.", "Only its likeliest places were calculated, so a lower one may have been missed. Only the nearest neighbours are listed, so longer bonds may be left out. HSE06 often makes so wide a gap too narrow, by a few tenths of an eV or, in the widest, by over 2 eV, so levels may lie further from one edge or both than is given, and one just inside the true gap may be missed. The edges' error also passes into the formation energies of charged states, and of those with a shallow or localised carrier.", "The remaining notes are on the crystal's structure and ground state.", "The gap in r²SCAN is typically 20 to 30% too narrow, by our tests."], "caution": "Some of these results are doubtful; see the notes after them.", "structure": {"cell": {"a": 3.656, "c": 8.705}, "sites": [["Li", "4d", 0, 0.5, 0.25], ["C", "2a", 0, 0, 0], ["N", "4e", 0, 0, 0.141]], "relaxed_in": "r²SCAN", "starting_structure": "a measured one from the Crystallography Open Database"}, "values": {"host_band_gap_eV": 4.89, "stable_charges": [1, 0], "further_charges_may_be_stable": true, "transition_levels": [{"charges": "+1/0", "above_valence_band_eV": null, "below_conduction_band_eV": null}], "formation_energy_with_fermi_level_at_valence_band_top_eV": {"+1": -2.31, "0": null}, "formation_energy_with_fermi_level_in_mid_gap_eV": 0.14, "growth_for_these_energies": {"favours_the_defect": "most", "chemical_potentials_from_elements_at_0_K_eV": {"Li": 0.0}, "in_equilibrium_with": ["elemental Li"]}, "opposite_growth": {"chemical_potentials_from_elements_at_0_K_eV": {"Li": -0.88}, "in_equilibrium_with": ["elemental C", "N₂ gas at 1000 K and 1 bar"], "adds_to_formation_energy_eV": 0.88}, "unpaired_electrons": {"+1": 0, "0": 1}}, "ground_state": {"method": "r²SCAN", "program": "our DFT code", "energy_above_hull_meV_per_atom": 0, "magnetic_order": "none"}, "notes_on_the_results": {"notes": ["Aligned by the mean electrostatic potential, HSE06's valence-band top lies 0.53 eV below r²SCAN's, and its conduction-band bottom 0.29 eV above r²SCAN's, whose gap is 4.07 eV with the supercell's settings. Unless it is said below, a deep level stays put while those edges move, so its depth changes by that edge's shift.", "It isn't known whether the defect can turn negative.", "At a charge of +1, it has 5 N at 2.16 to 2.42 Å and 4 Li at 2.38 Å. At a charge of 0 the defect has the localised electron. 29% of its orbital is on one N, with 25% on one C, 24% on another N and 7% on one Li nearby. The first N's bond to C, of 1.23 Å, lengthens by 0.06 Å, and its 4 bonds to Li, of 2.08 Å, shorten by between 0.03 and 0.12 Å. At one C, the angle between its two bonds closes from 179° to 143°.", "The following capture's numbers are only for information, and aren't settled, since the energy of one of its two charges isn't. At a charge of 0 the defect can capture a hole from the valence-band top, which frees 3.15 eV. The atoms then move, by 2.0 amu^½ Å in mass-weighted distance, and give 2.35 eV to phonons, so the emission peaks at 0.81 eV. Of that relaxation, 0.35 eV is the correction for the cell's size, mostly for the ions' polarisation beyond it. The motion and its forces are only those within the cell. By the forces that set off that motion, the phonons' mean energy is 97 meV, and so the Huang–Rhys factor is 24. That makes the band 1.12 eV wide at half its height in the cold, and 1.15 eV at 300 K. The two states' parabolas cross 0.07 eV up, which is the classical barrier to capture without light. Any error in HSE06's gap passes into these energies.", "At a charge of 0 the electron is loosely trapped. In our tests such ones came out up to 1.1 eV deeper than in HSE06, so that charge's energy and levels aren't settled.", "These numbers aren't settled, and are only for information. With the Fermi level at the valence-band top, the formation energy came out at 0.84 eV at a charge of 0. A localised carrier's energy is from an orbital of the distorted cell without it, and moves with its band edge from r²SCAN to HSE06. Counted from the valence-band top, the runs put the level (+1/0) at 3.15 eV.", "N₂ is taken as no richer than at 1000 K and 1 bar, and all else is at 0 K. With the Fermi level less than 2.31 eV above the valence-band top its energy is below zero, so it would form until it had pushed the Fermi level back.", "The remaining notes are on the crystal's structure and ground state.", "Learned potentials relaxed some other structures of this formula and put them higher, and DFT didn't calculate them, so one may still be lower."], "on_the_method": {"known_error": "This sort of defect wasn't checked systematically, but donors' levels deeper than 0.1 eV were 0.4 eV from measured ones on average, and anion vacancies' 0.6 eV; formation energies were 0.5 eV off for Schottky and Frenkel pairs, nearly all in halides, and a like calculation of neutral oxygen vacancies was 0.8 eV off."}}, "run_times": {"this_property": ["Our DFT code, r²SCAN single point (5 atoms, 147 k-points): 4 s on 4 vCPUs (AMD EPYC).", "Our DFT code, HSE06 single point with band energies (5 atoms, 75 k-points, bands at 1 k-point): 4 s on 16 vCPUs (AMD EPYC).", "Our DFT code, r²SCAN single point with band energies (5 atoms, 432 k-points, bands at 4 k-points): 5 s on 4 vCPUs (AMD EPYC).", "Our DFT code, r²SCAN DFPT Γ-point phonons, permittivity and Born charges with their ground state (5 atoms, 147 k-points, further k-points of its own for the field's response): 12 s on 4 vCPUs (AMD EPYC).", "pydefect, finite-size charge corrections, 9 runs: 2 to 4 s each on 4 vCPUs (AMD EPYC), summing to 25 s.", "Its runs, timed or not, include those on the perfect crystal, and any on an element, but not those behind its hull of competing phases."]}}